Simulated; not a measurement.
{"formula": "CuHg2AlSe4", "space_group": "I-4", "property": "second-order optical susceptibility", "method": {"name": "r²SCAN perturbation theory to third order, for the electrons at low frequency with the ions held, on the structure from r²SCAN+rVV10", "program": "The DFT code, with our own scripts for the figures over directions", "known_error": "The error of these figures isn't known, since our tests against measurement counted no such run."}, "notes": ["The response has local fields but no excitons, and keeps r²SCAN's own gap, which is about 0.2 eV on its k-mesh, though a mesh can miss the band edges.", "Copper's filled 3d levels lie too high in r²SCAN, which often makes the gap far too narrow, so the electrons' response may be several times too large.", "The values leave out spin–orbit coupling.", "The remaining notes are on the crystal's structure and ground state.", "The ground state's two gaps alone don't show whether spin–orbit coupling has inverted the bands.", "r²SCAN+rVV10 puts Cu's and Ag's filled d levels too high, so such a compound's gap is typically 0.6 to 1.1 eV too narrow, and can close."], "structure": {"cell": {"a": 5.887, "c": 11.466}, "sites": [["Cu", "2a", 0, 0, 0], ["Hg", "2b", 0, 0, 0.5], ["Hg", "2c", 0, 0.5, 0.25], ["Al", "2d", 0, 0.5, 0.75], ["Se", "8g", 0.21, 0.2506, 0.8758]], "relaxed_in": "r²SCAN+rVV10", "starting_structure": "a calculated one from the Alexandria database"}, "values": {"powder_d_pm_per_V": null, "largest_d_with_pump_and_harmonic_polarised_alike_pm_per_V": null}, "ground_state": {"method": "r²SCAN+rVV10", "program": "dft", "energy_above_hull_meV_per_atom": 7, "magnetic_order": "none"}, "notes_on_the_results": {"notes": ["This run failed a check, so its figures are only in these notes, as calculated, and aren't given as values. In r²SCAN+rVV10 the gap is only 0.15 eV, which is too small for us to rely on a response of third order. In r²SCAN+rVV10 the least direct gap is only 0.15 eV, which is too small for us to rely on a response of third order.", "d = χ⁽²⁾/2 in pm/V, with x, y and z along a, b and c: d₁₄ = −77.5, d₃₁ = −63.2, and symmetry gives the rest.", "Kurtz and Perry's root mean square over orientations, as for a powder, is 84.5 pm/V. With the pump and its harmonic polarised alike, d reaches 115 pm/V, at θ = 55° from z and φ = 25° from x.", "The electrons' refractive index at low frequency is 3.437 for light polarised across c and 3.256 along it. Miller's ratio, the powder's d over the cube of the mean susceptibility of 10.4, is 0.075 pm/V. The run bounds its own numerical error at 0.24 pm/V in an entry of d."]}, "run_times": {"this_property": ["r²SCAN DFPT Raman tensors and χ⁽²⁾ with their ground state (8 atoms, 4×4×4 k-mesh, 13×13×13 k-mesh for the density and further k-points of its own for the field's response): 11 min on 16 vCPUs (AMD EPYC)."]}}